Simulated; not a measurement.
{"formula": "TlSn2(PO4)3", "space_group": "R-3c", "property": "dielectric response", "method": {"name": "r²SCAN perturbation theory, at 0 K", "program": "dft", "known_error": "In our tests against measurements, in r²SCAN, electronic permittivities of main-group and closed-shell compounds were typically 4% too high (65 crystals)."}, "notes": ["The indices and the reflectance, at normal incidence, hold well below the gap and above the vibrations, and the polarisability is by Clausius and Mossotti's relation. A single permittivity is a mean over directions, and the single index and the reflectance follow from the mean electronic permittivity. The principal indices are listed lowest first, and the birefringence is their spread.", "Tensors have x along a and y in the plane of a and b, and a Born tensor is that of the atom at its site's listed position, with a row for each direction of the field. An element's sites are numbered in the structure's order.", "The listed frequencies are harmonic, at Γ and transverse, with each degenerate set given once, and a negative one is imaginary. Stability away from Γ wasn't calculated.", "The values leave out spin–orbit coupling.", "The remaining notes are on the crystal's structure and ground state.", "The gap in r²SCAN is typically 20 to 30% too narrow, by our tests."], "caution": "Some of these results are doubtful; see the notes after them.", "values": {"static_permittivity": null, "electronic_permittivity": 2.93, "ionic_permittivity": null, "refractive_index": 1.71, "principal_refractive_indices": [1.698, 1.698, 1.739], "birefringence": 0.042, "reflectance_below_the_gap": 0.069, "electronic_polarisability_Å3_per_formula_unit": 23.5, "static_permittivity_tensor": null, "electronic_permittivity_tensor": [[2.88, 0, 0], [0, 2.88, 0], [0, 0, 3.02]], "born_charges_e": [{"site": "Tl", "mean": 1.78, "tensor": [[1.45, -0.01, 0], [0.01, 1.45, 0], [0, 0, 2.45]]}, {"site": "Sn", "mean": 4.55, "tensor": [[4.36, -0.15, 0], [0.15, 4.36, 0], [0, 0, 4.92]]}, {"site": "P", "mean": 3.86, "tensor": [[3.99, 0, 0], [0, 3.97, -0.28], [0, 0.07, 3.61]]}, {"site": "O1", "mean": -1.93, "tensor": [[-1.3, 0.73, 0.22], [0.76, -2.76, -0.49], [0.27, -0.58, -1.73]]}, {"site": "O2", "mean": -1.81, "tensor": [[-1.5, 0.4, 0.61], [0.49, -1.81, -0.75], [0.68, -0.59, -2.13]]}], "infrared_active_frequencies_cm-1": [34, 42, 76, 85, 116, 157, 164, 186, 188, 214, 224, 292, 335, 366, 378, 432, 529, 538, 545, 609, 635, 1013, 1047, 1068, 1068, 1083, 1203], "permittivity_that_each_adds": null, "other_optical_frequencies_cm-1": [-74, 64, 68, 110, 122, 129, 165, 165, 171, 172, 179, 192, 230, 240, 242, 275, 293, 295, 362, 362, 391, 403, 421, 444, 450, 451, 526, 548, 553, 560, 562, 629, 653, 1009, 1046, 1054, 1067, 1068, 1072, 1097, 1100, 1194, 1215], "highest_polar_longitudinal_frequency_cm-1": 1218}, "structure": {"cell": {"a": 8.493, "c": 24.133}, "sites": [["Tl", "6b", 0, 0, 0], ["Sn", "12c", 0, 0, 0.1532], ["P", "18e", 0.2863, 0, 0.25], ["O", "36f", 0.0257, 0.1972, 0.8999], ["O", "36f", 0.0664, 0.2215, 0.2005]], "relaxed_in": "r²SCAN", "starting_structure": "a calculated one from the Materials Cloud three-dimensional crystals database, as copied in the data set Massive Atomic Diversity"}, "ground_state": {"method": "r²SCAN", "program": "dft", "energy_above_hull_meV_per_atom": 6, "magnetic_order": "none"}, "notes_on_the_results": {"notes": ["The static permittivity is too unsure to count as a result. A vibration at Γ is imaginary, at 74i cm⁻¹, so in r²SCAN the crystal would distort, unless zero-point motion or heat holds it. The ions' response holds only at a minimum. Moving the atoms along the vibration at 74i cm⁻¹ would lower the space group to R-3. As calculated, the static permittivity would be 7.84 in the plane of a and b and 9.25 along c, with a mean of 8.31.", "The lowest optical vibration's kinetic energy is 95% O, and the highest one's 66% O and 34% P.", "By site, the lowest vibration's kinetic energy is 75% O1 and 20% O2.", "The structure's symmetry forbids piezoelectricity.", "The remaining notes are on the crystal's structure and ground state.", "The crystal lies 6 meV per atom above another structure of this formula, one built by analogy with a form of RbSn₂P₃O₁₂, in space group R-3."]}, "run_times": {"this_property": ["r²SCAN DFPT Γ-point phonons, permittivity and Born charges with their ground state (36 atoms, 25 k-points, further k-points of its own for the field's response): 1.8 min on 16 vCPUs (Intel Xeon)."]}}